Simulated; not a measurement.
{"formula": "In2CrS4", "space_group": "Imma", "property": "magnetocrystalline anisotropy and orbital moments", "method": {"name": "r²SCAN with spin–orbit coupling, in the projected form, by second variation, summed by tetrahedra, without the spins' canting", "program": "dft", "known_error": "On 20 ferromagnetic metals in our tests, given their measured structures and orders, it had the measured easy direction for 16 and the anisotropy constant within a factor of two for 10, but another order can reverse its sign. r²SCAN has no unique form for spins that can tilt. On 60 random magnets with small cells, in the DFT code but with smearing, older PAW data and coarser k-meshes, the spin–orbit part in its multicollinear form, which we trust less, differed from the projected form's by a median of 21%, and had the other sign for 6."}, "notes": ["These values belong to the calculated collinear order, which may well not be the real one, and another order would have others.", "The anisotropy is for 0 K, and includes the dipolar energy. We haven't tested the orbital moments against measurements.", "The remaining notes are on the crystal's structure and ground state.", "r²SCAN can give a metal moments that are too large, or that the real one lacks, and can choose the wrong order."], "caution": "The crystal's structure or ground state is in some doubt; see the notes after the results.", "values": {"anisotropy_constant_MJ_per_m3": 0.3, "anisotropy_energy_meV_per_magnetic_atom": 0.28, "easy_axis": "c", "hard_axis": "b", "direction_is_clear_of_the_k_point_error": true, "orbital_moments_μB": {"spins along c": {"Cr": -0.025}, "spins along a": {"Cr": -0.013}}}, "structure": {"cell": {"a": 7.289, "b": 7.524, "c": 11.145}, "sites": [["In", "4a", 0, 0, 0], ["In", "4e", 0, 0.25, 0.6387], ["Cr", "4c", 0.25, 0.25, 0.25], ["S", "8h", 0, 0.0293, 0.2369], ["S", "8i", 0.2463, 0.25, 0.0127]], "relaxed_in": "r²SCAN", "starting_structure": "a calculated one from the Materials Project"}, "ground_state": {"method": "r²SCAN", "program": "dft", "energy_above_hull_meV_per_atom": 45, "magnetic_order": "antiferromagnetic", "kind_of_order_is_decided_in_this_method": false}, "notes_on_the_results": {"notes": ["In the calculated order, spins are opposed in all of the Cr–Cr pairs at 3.64 Å. The real crystal's pattern can be another.", "Spin–orbit coupling is added to the collinear state by second variation. In r²SCAN the spin moments within atomic spheres are Cr ±3.31 μB.", "The easiest direction is c. Spins along a cost 0.284 meV per magnetic atom more, and along b, the hardest, 0.326. The barrier between the first two is K = 0.297 MJ/m³, to within about 0.002 from the k-points and how they are summed.", "In meV per magnetic atom, the energy along a less that along c is made of +0.243 from spin–orbit coupling in second variation with smearing, +0.003 from removing the smearing and +0.037 from the dipolar fields between the atoms (without a sample's shape). Half the change in each element's spin–orbit energy is In −0.015, Cr +0.277, S −0.016. That splits what two elements cause together equally between them, and would add up to the first part if second order were exact.", "Orbital moments are means over a site's atoms, projected on orthogonalised (Löwdin) atomic orbitals, in second variation, and positive where parallel to the atom's spin.", "The dipolar part is summed over the spin density of the run without spin–orbit coupling. It leaves out each atom's field on itself, taking an atom to be all the points that lie nearest to it. With touching spheres as the atoms, it would be +0.041 meV per magnetic atom, in place of +0.037.", "In its projected form, r²SCAN sees the spin density only along the direction that is being tested, so a tilt of the spins away from that direction has no exchange field. Symmetry lets the spins cant when they lie along some of these directions. The projected form leaves out the energy of that canting, which can exceed the whole anisotropy, and reverse its sign.", "The finest k-mesh has 1,000 points. The directions' energies are summed on it by tetrahedra, which have no smearing but converge more slowly with the k-mesh. The density, the spin and orbital moments and the elements' shares have a Gaussian smearing of 0.1 eV. The PAW data and the cutoff, of 528 eV, are the defaults of the DFT code.", "The remaining notes are on the crystal's structure and ground state.", "Learned potentials relaxed some other structures of this formula and put them higher, and DFT didn't calculate them, so one may still be lower.", "The magnetic order is undecided, since the lowest states are too close to rank with confidence.", "The ground state's bands, in r²SCAN, touch or overlap only slightly, and that functional can close a real gap."]}, "run_times": {"this_property": ["r²SCAN single point (14 atoms, 5×5×5 k-mesh, spin-polarised): 18 s on 8 vCPUs (Intel Xeon).", "NumPy and SciPy, dipolar sum over the spin density: 8 s on 8 vCPUs (Intel Xeon).", "r²SCAN single point with force-theorem magnetic anisotropy, continued from the converged state (14 atoms, 5×5×5 k-mesh, 10×10×10 k-mesh for the non-self-consistent bands, spin-polarised): 3.4 min on 8 vCPUs (Intel Xeon).", "Together these used 31 vCPU-minutes."]}}